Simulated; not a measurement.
{"title": "Selective deposition: a molecule's loss from a full layer of BuSH [butanethiol] on amorphous TiO₂ with 4.1 OH per nm², by heat", "notation": "A star marks what is bound to the surface. Where an atom or a bond is called the face's, it may be the layer's.", "scope": "Only a few sorts of loss were searched, and “the by-product” is whatever leaves the layer. The molecule's going back as it came isn't among them. A step that takes a proton of the face's was tried only for a molecule with one nearby. No other isomer of what leaves was searched.", "series": [{"series": "Selective deposition: a molecule's loss from a layer of BuSH [butanethiol] on each surface, by heat", "what_changes": "the surface"}, {"series": "Selective deposition: a molecule's loss from a layer of each inhibitor on amorphous TiO₂ with 4.1 OH per nm², by heat", "what_changes": "the inhibitor"}], "method": {"slab": "The slab is a free film of fixed area, which a learned potential quenched from the melt and r²SCAN+rVV10 relaxed. Its lower part is held, and its back is bare. r²SCAN+rVV10 chose the places of three split water molecules on top, and found none of the potential's annealed forms lower. It carries a layer of C₄H₉S from BuSH, held by S–Ti bonds, in place of some of the face's OH (BuSH + OH* → C₄H₉S* + H₂O), with 4 in the cell, or 2.7 per nm². Learned potentials proposed that packing, and it's full by our own criterion. For each sort of loss up to three molecules were tried, from the half that the potential finds better held (or the nearest pairs, for a disulfide), and the easiest is given. A weaker one may go sooner, and the last ones later. For this record DFT relaxed all but the 47 held atoms of the slab's 165 (Ti₃₆C₁₆H₃₈S₄O₇₁), in a periodic cell of 13.00 by 13.00 Å at 120° (1.46 nm²) that is 32.5 Å high.", "dft": "Plane-wave PAW DFT, with a cutoff of 540 eV (around which the plane waves fade out), the Γ point alone, Gaussian smearing of 0.01 eV and a dipole correction. Each gas is one molecule in a box, at the same cutoff. Structures were converged on r²SCAN+rVV10's own forces, to 0.03 eV/Å unless a doubt says otherwise, by our optimiser, in which a learned potential only chooses the next point. Each energy is then a single point with a search for lower electronic states, magnetic ones included. The values in HSE06-D3(BJ), optB88-vdW, rev-vdW-DF2 and ωB97M-V are such single points on r²SCAN+rVV10's structures, and not those methods' own minima or saddles.", "search_for_reactions": "The sorts of reaction were chosen by rule, from the molecule's groups and the face's sites. Each was searched with the potential PET-MAD (PET-MAD-S 1.6, learned from r²SCAN without spin), with D3(BJ) added, from many conformers at a few sites of each kind, by climbing from half-made bonds and by driving them. DFT followed the likeliest paths of the likeliest sorts, going by their tops and by how firmly their products are held. A product is its own path's, and a lower one may lie at another site. A saddle has a negative curvature in DFT, and was followed down on both sides. No barrier was searched for between the layer and a path's own start. A lower path, or another reaction altogether, may exist.", "warnings": "The optimiser's points go through the program's interface for dynamics, which can warn of a trajectory's energy whenever the search jumps to an unrelated structure. A real change of electronic state at a given structure shows against its single point, and is then listed as a doubt.", "states": "All of these are r²SCAN+rVV10's, unless a key names another method. An atom's number is its place in the cell, and a bonded neighbour is any atom within about 1.3 times the sum of the covalent radii, which at a saddle can be a mere contact. Energies count from the surface before the step, with any arriving gas far away. An imaginary wavenumber is from DFT's curvature along a direction that the optimiser's model gave, so its size is a lower limit. A slab's gap and edges are those of the whole thin slab at its k-points, surface states and underside included, so they aren't the material's own. Where a molecule has no bound empty level, its LUMO is a state of its box. The dipole is the whole cell's, and is positive where its positive end is on top. Lists of vibrations hold the other atoms still, and so can give a smaller imaginary one. Positions are those of the molecule and the atoms that hold it, with the vacuum along +z."}, "known_errors": ["This method's transition states missed our check against measurements: r²SCAN+rVV10 put 18 of 19, mostly of small molecules on silicon and metals, lower against the gas than experiments do, and was off by 0.38 eV on average (76% of their mean size, or 3.7 decades in a rate at 250 °C), and rev-vdW-DF2 by 0.30 eV (59%). A second check judged r²SCAN+rVV10's mean errors by pass marks that we fixed beforehand. Its measurements are mostly of small molecules, and its desorptions mostly of weakly bound ones, near 200 K. The 55 free-energy barriers to desorption from metals were 22% off, mostly too high, which passes, but is no better than guessing one value for all (rev-vdW-DF2 was 30% off, mostly too low, and misses). Without Au and Ag r²SCAN+rVV10's error is 32%, which would miss. The 31 on bare oxides and graphite were 18% off, which passes (rev-vdW-DF2 was 29% off, and misses). The 20 prefactors of desorption were 1.5 decades off, mostly too high, which only just passes, but is no better than guessing one value for all. The 16 free-energy barriers to a first reaction on metals were 26% off, mostly too low, which misses (rev-vdW-DF2 was 26% off, mostly too low, and misses). The 14 free-energy barriers to a layer's decomposition on metals were 51% off, mostly too high, which misses, and is no better than guessing one value for all (rev-vdW-DF2 was 50% off, and misses). The worst was four times too high, in a perfect layer that left its fragments no free site, and 3 more layers gave no value. The 10 chances that a precursor reacts at a collision were 4.2 decades off, too high in 8, which misses, and is no better than guessing one value for all (rev-vdW-DF2 was 4.0 decades off, too high in 8, and misses). About half of those references are our estimates from the dose that saturates a face, whereas the calculation is for its best site. The 12 chances that H₂ or CH₄ reacts at a collision with a metal were 1.6 decades off, too high in 12, which passes (rev-vdW-DF2 was 1.0 decades off, too high in 10, and passes). The 43 full layers' densities were 27% off, which misses. On metals the outcome was right for 42 of 43 molecules that react on heating, and 18 of 27 that leave whole, which misses. Another 5 of its slowest cases hadn't ended. No rate was checked for a precursor of Mo, Ru or Hf, on a native oxide, or for any precursor on a layer.", "Outside the rates, energies are electronic ones, extrapolated to no smearing, with no zero-point, thermal or entropy terms and no spin–orbit coupling. They hold for this slab and coverage, and the slab's size wasn't varied for this case.", "The layer is one small, perfect patch, and its neighbours' rearranging adds noise to every energy. A molecule beside a gap, a step or an earlier loss may go much sooner. One that has made further bonds to the face or to its neighbours, which this layer leaves out, may go much later.", "These are calculated steps on ideal slabs, and no forecast of whether or where a film grows, even where the methods agree. A rule that we built on such steps called 22 of 50 published cases of selective deposition rightly (44%), where always saying “no selectivity” gets 25."], "doubts": ["Some of these results are doubtful; see the notes after them."], "reactions": [{"sort": "leaving with a proton of the face's", "equation": "C₄H₉S* + H* → BuSH", "reacting_bonds": {"where_the_path's_search_began": "with the proton of an OH bonded to two Ti, for the second molecule that was tried", "bonds_to_form": ["H109–S114"], "bonds_to_break": ["O50–H109"], "bonds_free_to_break_or_stay": ["S114–Ti99"]}, "outcome": "One saddle was found on the path.", "doubts": ["Some of these results are doubtful; see the notes after them."], "reference": "Its energies count from another form of the surface, 0.03 eV below the prepared one in r²SCAN+rVV10.", "values": [{"quantity": "energy of the highest saddle, from the surface before it", "eV": {"r²SCAN+rVV10": 0.85, "HSE06-D3(BJ)": 0.93, "optB88-vdW": 0.9, "rev-vdW-DF2": 0.78, "ωB97M-V": 1.07}, "agreement": "The slab's 5 methods with dispersion agree on the sign, and span 0.29 eV, or 34% of r²SCAN+rVV10's value."}, {"quantity": "reaction energy with all the products on the surface, from the surface before it", "eV": {"r²SCAN+rVV10": -0.25, "HSE06-D3(BJ)": -0.22, "optB88-vdW": -0.26, "rev-vdW-DF2": -0.31, "ωB97M-V": -0.27}, "agreement": "The slab's 5 methods with dispersion agree on the sign, and span 0.09 eV, or 36% of r²SCAN+rVV10's value."}, {"quantity": "reaction energy with the by-product in the gas, from the surface before it", "eV": {"r²SCAN+rVV10": 0.76, "HSE06-D3(BJ)": 0.9, "optB88-vdW": 0.85, "rev-vdW-DF2": 0.59, "ωB97M-V": 0.78}, "agreement": "The slab's 5 methods with dispersion agree on the sign, and span 0.31 eV, or 41% of r²SCAN+rVV10's value."}, {"quantity": "desorption energy of the by-product, which includes the surface's relaxation afterwards, with no barrier searched for", "eV": {"r²SCAN+rVV10": 1.01, "HSE06-D3(BJ)": 1.12, "optB88-vdW": 1.11, "rev-vdW-DF2": 0.9, "ωB97M-V": 1.04}, "agreement": "The slab's 5 methods with dispersion agree on the sign, and span 0.22 eV, or 22% of r²SCAN+rVV10's value."}], "states": [{"state": "the path's start", "is": "a minimum", "energy_eV": 0.72, "lengths_Å": {"H109–S114": 2.99, "O50–H109": 0.97, "S114–Ti99": 2.34}}, {"state": "the saddle", "is": "a saddle", "energy_eV": 0.85, "lengths_Å": {"H109–S114": 1.81, "O50–H109": 1.1, "S114–Ti99": 2.56}, "angles_deg": {"O50–H109–S114": 142, "Ti99–S114–H109": 56}, "imaginary_wavenumber_per_cm": 355, "bonded_neighbours_Å": {"O50": "H109 1.10, Ti55 1.87, Ti99 1.93", "Ti99": "O88 1.83, O11 1.84, O71 1.89, O50 1.93, S114 2.56", "H109": "O50 1.10", "S114": "C113 1.82, Ti99 2.56"}, "bader_charges_e": {"O50": -1.19, "Ti99": 2.26, "H109": 0.53, "S114": -0.49}, "gap_eV": {"r²SCAN+rVV10": 1.56, "HSE06-D3(BJ)": 2.44}, "dipole_e_Å": 0.72}, {"state": "the path's end", "is": "a minimum", "energy_eV": -0.25, "lengths_Å": {"H109–S114": 1.35, "O50–H109": 2.84, "S114–Ti99": 2.79}, "bonded_neighbours_Å": {"O50": "Ti99 1.79, Ti55 1.79", "Ti99": "O50 1.79, O11 1.82, O88 1.86, O71 1.90, S114 2.79", "H109": "S114 1.35", "S114": "H109 1.35, C113 1.82, Ti99 2.79"}, "bader_charges_e": {"O50": -1.08, "Ti99": 2.28, "H109": 0.03, "S114": -0.06}, "gap_eV": {"r²SCAN+rVV10": 1.77, "HSE06-D3(BJ)": 2.67}, "dipole_e_Å": 0.87}, {"state": "the surface after the step", "is": "a minimum", "bonded_neighbours_Å": {"O50": "Ti99 1.79, Ti55 1.79", "Ti99": "O11 1.78, O50 1.79, O88 1.84, O71 1.86"}, "bader_charges_e": {"O50": -1.09, "Ti99": 2.27}, "gap_eV": {"r²SCAN+rVV10": 1.74, "HSE06-D3(BJ)": 2.64}, "band_edges_from_the_vacuum_eV": {"r²SCAN+rVV10": {"highest_filled": -5.76, "lowest_empty": -4.02}, "HSE06-D3(BJ)": {"highest_filled": -6.23, "lowest_empty": -3.59}}, "dipole_e_Å": 0.74}, {"state": "the leaving gas", "is": "a molecule of C₄H₁₀S", "lengths_Å": {"H109–S114": 1.34}, "bonded_neighbours_Å": {"H109": "S114 1.34", "S114": "H109 1.34, C113 1.82"}, "bader_charges_e": {"H109": -0.06, "S114": 0.0}, "homo_lumo_gap_eV": {"r²SCAN+rVV10": 5.38, "HSE06-D3(BJ)": 5.77}}], "vibrations_at_its_top": {"method": "r²SCAN+rVV10, harmonic, with imaginary wavenumbers written as negative", "moving_atoms": "C4H10STi", "zero_point_energy_less_the_reactants_eV": -0.13, "wavenumbers_per_cm": [3097, 3093, 3082, 3052, 3034, 3022, 3014, 3005, 2987, 1671, 1498, 1489, 1483, 1469, 1450, 1394, 1371, 1324, 1314, 1300, 1230, 1220, 1116, 1070, 1067, 1031, 930, 915, 895, 787, 745, 735, 579, 419, 402, 363, 331, 265, 245, 218, 188, 157, 113, 98, 75, 60, -17, -243]}, "positions_Å": {"the saddle": "O11 -1.01 9.05 14.00; O50 0.70 6.96 13.85; Ti55 1.57 7.30 12.24; O71 -1.75 7.08 15.69; O88 1.17 9.09 15.86; Ti99 -0.16 8.00 15.24; H109 1.05 6.30 14.66; C110 -2.14 3.77 19.95; C111 -1.66 3.76 18.51; C112 -0.63 4.86 18.23; C113 -0.07 4.77 16.82; S114 1.09 6.13 16.46; H115 -1.31 3.61 20.64; H116 -2.61 4.72 20.20; H117 -2.87 2.98 20.12; H118 -2.51 3.91 17.83; H119 -1.23 2.79 18.25; H120 -1.09 5.84 18.38; H121 0.19 4.79 18.96; H122 -0.89 4.82 16.10; H123 0.46 3.83 16.67", "the surface after the step": "O11 -1.08 9.18 14.02; O50 0.66 7.00 13.81; Ti55 1.55 7.27 12.28; O71 -1.58 7.01 15.63; O88 1.20 8.98 15.85; Ti99 -0.15 8.05 15.02"}, "notes_on_the_results": {"doubts": ["The path's start lies 0.72 eV above the surface before the step. No path up to it was converged, so a higher saddle may lie there."]}}, {"sort": "loss of an alkene", "equation": "C₄H₉S* → C₄H₈ + S* + H*", "reacting_bonds": {"where_the_path's_search_began": "with a hydrogen going to an O atom bonded to two Ti, for the second molecule that was tried", "bonds_to_form": ["H121–O71"], "bonds_to_break": ["S114–C113", "C112–H121"]}, "outcome": "One saddle was found on the path.", "doubts": ["Some of these results are doubtful; see the notes after them."], "values": [{"quantity": "energy of the highest saddle, from the surface before it", "eV": {"r²SCAN+rVV10": 2.14, "HSE06-D3(BJ)": 2.38, "optB88-vdW": 2.0, "rev-vdW-DF2": 1.99, "ωB97M-V": 2.53}, "agreement": "The slab's 5 methods with dispersion agree on the sign, and span 0.54 eV, or 25% of r²SCAN+rVV10's value."}, {"quantity": "reaction energy with all the products on the surface, from the surface before it", "eV": {"r²SCAN+rVV10": 1.24, "HSE06-D3(BJ)": 1.34, "optB88-vdW": 1.17, "rev-vdW-DF2": 1.2, "ωB97M-V": 1.23}, "agreement": "The slab's 5 methods with dispersion agree on the sign, and span 0.17 eV, or 14% of r²SCAN+rVV10's value."}, {"quantity": "reaction energy with the by-product in the gas, from the surface before it", "eV": {"r²SCAN+rVV10": 1.89, "HSE06-D3(BJ)": 2.1, "optB88-vdW": 1.96, "rev-vdW-DF2": 1.8, "ωB97M-V": 1.94}, "agreement": "The slab's 5 methods with dispersion agree on the sign, and span 0.30 eV, or 16% of r²SCAN+rVV10's value."}, {"quantity": "desorption energy of the by-product, which includes the surface's relaxation afterwards, with no barrier searched for", "eV": {"r²SCAN+rVV10": 0.65, "HSE06-D3(BJ)": 0.77, "optB88-vdW": 0.8, "rev-vdW-DF2": 0.6, "ωB97M-V": 0.71}, "agreement": "The slab's 5 methods with dispersion agree on the sign, and span 0.20 eV, or 31% of r²SCAN+rVV10's value."}], "states": [{"state": "the saddle", "is": "a saddle", "energy_eV": 2.14, "lengths_Å": {"H121–O71": 1.29, "S114–C113": 2.53, "C112–H121": 1.31}, "angles_deg": {"C112–H121–O71": 171}, "imaginary_wavenumber_per_cm": 1004, "bonded_neighbours_Å": {"O71": "Ti43 1.85, Ti99 2.00", "C112": "H120 1.09, H121 1.31, C113 1.39, C111 1.51", "C113": "H122 1.08, H123 1.08, C112 1.39", "S114": "Ti99 2.22, Ti28 2.96", "H121": "C112 1.31"}, "bader_charges_e": {"O71": -1.15, "C112": -0.13, "C113": -0.01, "S114": -0.86, "H121": 0.41}, "gap_eV": {"r²SCAN+rVV10": 1.72, "HSE06-D3(BJ)": 2.64}, "dipole_e_Å": 0.81, "other_bonds_since_the_reactants": "Ti28–S114 formed"}, {"state": "the path's end", "is": "a minimum", "energy_eV": 1.24, "lengths_Å": {"H121–O71": 0.99, "S114–C113": 3.68, "C112–H121": 2.16}, "bonded_neighbours_Å": {"O71": "H121 0.99, Ti43 1.92, Ti99 2.15", "C112": "H120 1.09, C113 1.33, C111 1.49", "C113": "H122 1.08, H123 1.09, C112 1.33", "S114": "Ti99 2.24, Ti28 2.53", "H121": "O71 0.99"}, "bader_charges_e": {"O71": -1.26, "C112": -0.07, "C113": -0.08, "S114": -0.95, "H121": 0.61}, "gap_eV": {"r²SCAN+rVV10": 1.66, "HSE06-D3(BJ)": 2.55}, "dipole_e_Å": 0.62, "other_bonds_since_the_reactants": "Ti28–S114 formed, and O14–Ti102 parted"}, {"state": "the surface after the step", "is": "a minimum", "lengths_Å": {"H121–O71": 0.97}, "bonded_neighbours_Å": {"O71": "H121 0.97, Ti43 1.93, Ti99 2.17", "S114": "Ti99 2.23, Ti28 2.53", "H121": "O71 0.97"}, "bader_charges_e": {"O71": -1.25, "S114": -0.95, "H121": 0.61}, "gap_eV": {"r²SCAN+rVV10": 1.64, "HSE06-D3(BJ)": 2.53}, "band_edges_from_the_vacuum_eV": {"r²SCAN+rVV10": {"highest_filled": -5.96, "lowest_empty": -4.32}, "HSE06-D3(BJ)": {"highest_filled": -6.45, "lowest_empty": -3.92}}, "dipole_e_Å": 0.54, "other_bonds_since_the_reactants": "Ti28–S114 formed, and O14–Ti102 parted"}], "notes_on_the_results": {"doubts": ["By the path's end, O14–Ti102 parted too. The energies include that."]}}], "rates": {"about": "Rates are by transition-state theory, from each named method's energies on r²SCAN+rVV10's structures, with a value for each temperature. The spread is the range of the methods' logarithms. rev-vdW-DF2 and optB88-vdW are close kin, so their agreement shows little. Gases are ideal, with their translation, rigid rotation, symmetry number and spin. Calculated vibrations are r²SCAN+rVV10's harmonic ones, of the whole molecule and of the surface's light atoms that it engages. A small imaginary one counts as real, and any under 50 cm⁻¹ is raised to that. Estimated vibrations come from a rule of ours, which turns a gas's rigid motions into soft vibrations and is fitted to calculated ones, so their prefactors are only typical ones. On 919 calculated states, most of them outside that fit, it misses the free energy's thermal part by 12% on average (about 13-fold in a rate at 280 °C), and by far more with bulky ligands, so it's shifted to match a like calculated state where there is one. Every site is taken to cover 0.2 nm², to match the calculated one, to ignore its neighbours and to trap each molecule that strikes it while it's empty. Desorption follows from that by detailed balance. “At once” marks a constant over kT/h, about 10¹³ s⁻¹, where this theory fails and no spread is given. A reaction's rate is how fast an unreacted site is converted for good, if that were its only reaction. A layer's group that leaves as a molecule counts as lost only once it's in the gas. Tunnelling, other conformers and a weakly bound molecule's free gliding are left out, so the spread isn't the whole error. These are single steps on an ideal face, and not rates of growth.", "celsius": [150, 250, 350, 450], "reactions": [{"equation": "C₄H₉S* + H* → BuSH", "vibrations": "calculated", "over_its_transition_state": {"log10_prefactor_per_second_at_250_C": 12.7, "arrhenius_activation_energy_eV_at_250_C": {"r²SCAN+rVV10": 0.74, "rev-vdW-DF2": 0.67, "optB88-vdW": 0.78, "HSE06-D3(BJ)": 0.82, "ωB97M-V": 0.96}, "log10_rate_constant_per_second": {"r²SCAN+rVV10": [3.9, 5.6, 6.7, 7.6], "rev-vdW-DF2": [4.8, 6.3, 7.3, 8.1], "optB88-vdW": [3.4, 5.2, 6.4, 7.3], "HSE06-D3(BJ)": [2.9, 4.8, 6.1, 7.0], "ωB97M-V": [1.3, 3.5, 5.0, 6.1], "spread": [3.5, 2.8, 2.3, 2.0]}}, "log10_reverse_rate_constant_per_second": {"r²SCAN+rVV10": [-0.1, 2.2, 3.9, 5.0], "rev-vdW-DF2": [0.0, 2.4, 4.0, 5.1], "optB88-vdW": [-0.7, 1.7, 3.4, 4.7], "HSE06-D3(BJ)": [-0.7, 1.7, 3.4, 4.7], "ωB97M-V": [-2.8, 0.0, 2.0, 3.4], "spread": [2.8, 2.4, 2.0, 1.7]}, "desorption_of_its_by_product": {"log10_prefactor_per_second_at_250_C": 17.6, "arrhenius_activation_energy_eV_at_250_C": {"r²SCAN+rVV10": 0.89, "rev-vdW-DF2": 0.79, "optB88-vdW": 0.99, "HSE06-D3(BJ)": 1.0, "ωB97M-V": 0.92}, "log10_rate_constant_per_second": {"r²SCAN+rVV10": [7.0, 9.0, 10.4, 11.4], "rev-vdW-DF2": [8.2, 10.0, 11.2, 12.1], "optB88-vdW": [5.8, 8.1, 9.6, 10.7], "HSE06-D3(BJ)": [5.7, 8.0, 9.5, 10.6], "ωB97M-V": [6.6, 8.7, 10.1, 11.1], "spread": [2.5, 2.0, 1.7, 1.5]}}, "log10_rate_per_site_per_second_if_it_were_the_only_reaction": {"r²SCAN+rVV10": [3.9, 5.6, 6.7, 7.6], "rev-vdW-DF2": [4.8, 6.3, 7.3, 8.1], "optB88-vdW": [3.4, 5.2, 6.4, 7.3], "HSE06-D3(BJ)": [2.9, 4.8, 6.1, 7.0], "ωB97M-V": [1.3, 3.5, 5.0, 6.1], "spread": [3.5, 2.8, 2.3, 2.0]}}, {"equation": "C₄H₉S* → C₄H₈ + S* + H*", "vibrations": "estimated", "over_its_transition_state": {"log10_prefactor_per_second_at_250_C": 12.7, "log10_rate_constant_per_second": {"r²SCAN+rVV10": [-11.4, -6.8, -3.7, -1.4], "rev-vdW-DF2": [-9.7, -5.4, -2.5, -0.4], "optB88-vdW": [-9.7, -5.4, -2.5, -0.4], "HSE06-D3(BJ)": [-14.3, -9.2, -5.7, -3.1], "ωB97M-V": [-16.1, -10.6, -6.8, -4.1], "spread": [6.4, 5.2, 4.3, 3.7]}}, "log10_rate_per_site_per_second_if_it_were_the_only_reaction": {"r²SCAN+rVV10": [-11.4, -6.8, -3.7, -1.4], "rev-vdW-DF2": [-9.7, -5.4, -2.5, -0.4], "optB88-vdW": [-9.7, -5.4, -2.5, -0.4], "HSE06-D3(BJ)": [-14.3, -9.2, -5.7, -3.1], "ωB97M-V": [-16.1, -10.6, -6.8, -4.1], "spread": [6.4, 5.2, 4.3, 3.7]}}]}, "notes_on_the_results": {"doubts": ["This is one patch of 1.5 nm² of one glass, whose sites differ from each other and from other patches'. It has a hollow about 5 Å deep. In r²SCAN+rVV10 its three water molecules gain 1.35, 1.05 and 0.44 eV in turn, so the last is too weakly bound to stay even in moist air, and the second would probably desorb in a hot, dry reactor.", "The step C₄H₉S* + H* → BuSH uses up a cell's 2 remaining acidic H, so by itself it can take at most 2 of its 4 molecules, and only thins the layer.", "The layer is crowded, in that its weakest molecule gains 0.3 eV less than a lone one in r²SCAN+rVV10. Any one molecule's loss can relieve that, so a fast loss may only thin the layer."]}, "run_times": ["r²SCAN+rVV10 relaxation, with the learned potential PET-MAD choosing the steps, 6 runs (150 to 165 atoms): 89 to 277 s each on 16 vCPUs (AMD EPYC).", "r²SCAN+rVV10 single point, with a search for lower electronic states, 13 runs (150 to 165 atoms): 136 to 422 s each on 16 vCPUs (AMD EPYC).", "search for the step's paths with the learned potential PET-MAD and D3(BJ), 2 runs (165 atoms): 5,469 to 5,864 s each on 32 vCPUs (AMD EPYC).", "r²SCAN+rVV10 search for saddles and their ends in the DFT code, with the learned potential PET-MAD choosing the steps, 2 runs (165 atoms): 1,687 to 2,783 s each on 16 vCPUs (AMD EPYC).", "r²SCAN+rVV10 relaxation of a molecule in the DFT code, with the learned potential PET-MAD choosing the steps, 2 runs (12 to 15 atoms): 38 to 48 s each on 8 vCPUs (AMD EPYC).", "r²SCAN+rVV10 single point of a molecule in the DFT code, with a search for lower electronic states, 2 runs (12 to 15 atoms): 44 to 53 s each on 8 vCPUs (AMD EPYC).", "rev-vdW-DF2 single point of a molecule in the DFT code, with a search for lower electronic states, 2 runs (12 to 15 atoms): 30 to 37 s each on 8 vCPUs (AMD EPYC).", "optB88-vdW single point of a molecule in the DFT code, with a search for lower electronic states, 2 runs (12 to 15 atoms): 27 to 38 s each on 8 vCPUs (AMD EPYC).", "HSE06-D3(BJ) single point of a molecule in the DFT code, with a search for lower electronic states, 2 runs (12 to 15 atoms): 32 to 48 s each on 8 vCPUs (AMD EPYC).", "ωB97M-V single point of a molecule in the DFT code, with a search for lower electronic states, 2 runs (12 to 15 atoms): 105 to 124 s each on 8 vCPUs (AMD EPYC).", "rev-vdW-DF2 single point, with a search for lower electronic states, 2 runs (165 atoms): 72 to 102 s each on 16 vCPUs (AMD EPYC).", "optB88-vdW single point, with a search for lower electronic states, 2 runs (165 atoms): 95 to 106 s each on 16 vCPUs (AMD EPYC).", "HSE06-D3(BJ) single point, with a search for lower electronic states, 2 runs (165 atoms): 27 to 32 s each on one H200.", "ωB97M-V single point, with a search for lower electronic states, 2 runs (165 atoms): 56 to 59 s each on one H200.", "rev-vdW-DF2 single points on 3 structures in the DFT code, with a search for lower electronic states, 2 runs (165 atoms): 241 to 298 s each on 16 vCPUs (AMD EPYC).", "optB88-vdW single points on 3 structures in the DFT code, with a search for lower electronic states, 2 runs (165 atoms): 250 to 276 s each on 16 vCPUs (AMD EPYC).", "HSE06-D3(BJ) single points on 3 structures in the DFT code, with a search for lower electronic states, 2 runs (165 atoms): 57 to 58 s each on one H200.", "ωB97M-V single points on 3 structures in the DFT code, with a search for lower electronic states, 2 runs (165 atoms): 178 to 183 s each on one H200.", "r²SCAN+rVV10 force constants by finite differences in the DFT code, 9 runs (150 to 165 atoms): 120 to 1,273 s each on 16 vCPUs (AMD EPYC).", "r²SCAN+rVV10 force constants by finite differences in the DFT code (15 atoms): 670 s on 8 vCPUs (AMD EPYC)."]}